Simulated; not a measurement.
{"formula": "CaP2O6", "space_group": "P2_1/c", "property": "effective masses", "method": {"name": "r²SCAN without spin–orbit coupling or phonons, as the bare bands' conductivity masses, averaged over each edge's carriers at 300 K", "program": "The DFT code and BoltzTraP2 26.3.1", "known_error": "We have no test on bands as narrow as its holes', whose masses depend strongly on the functional, and whose real carriers often hop as small polarons, while in our tests the electrons' masses of 12 semiconductors were 8% off HSE06's."}, "notes": ["A carrier's mass is the harmonic mean over directions.", "The distance to the next band is the least at one k-point, among the states within 0.1 eV of the edge.", "Values are capped at 50 mₑ. A heavier mass is only rough, and the interpolation's noise can make it far too light.", "Coordinates of k are in the reciprocal axes of the conventional cell.", "The remaining notes are on the crystal's structure and ground state.", "The gap in r²SCAN is typically 20 to 30% too narrow, by our tests."], "structure": {"cell": {"a": 7.002, "b": 7.732, "c": 16.988, "beta": 90.39}, "sites": [["Ca", "4e", 0.0174, 0.1348, 0.3282], ["Ca", "4e", 0.4759, 0.6132, 0.1035], ["P", "4e", 0.1403, 0.1996, 0.537], ["P", "4e", 0.2187, 0.0085, 0.145], ["P", "4e", 0.2673, 0.7138, 0.9115], ["P", "4e", 0.3717, 0.5004, 0.3051], ["O", "4e", 0.0579, 0.0658, 0.1952], ["O", "4e", 0.0819, 0.7417, 0.9626], ["O", "4e", 0.1797, 0.0548, 0.5931], ["O", "4e", 0.1948, 0.1782, 0.4531], ["O", "4e", 0.2231, 0.676, 0.6187], ["O", "4e", 0.2334, 0.1234, 0.0669], ["O", "4e", 0.24, 0.5928, 0.8436], ["O", "4e", 0.2977, 0.5926, 0.3835], ["O", "4e", 0.2994, 0.5802, 0.2312], ["O", "4e", 0.3427, 0.1886, 0.8182], ["O", "4e", 0.4084, 0.0543, 0.1916], ["O", "4e", 0.4254, 0.661, 0.9662]], "relaxed_in": "r²SCAN", "starting_structure": "a measured one from the Crystallography Open Database"}, "values": {"electron_mass_mₑ": 0.56, "electron_masses_by_direction_mₑ": {"at 8° from the normal to the ab plane": 0.59, "across that direction": 0.55}, "electron_density_of_states_mass_mₑ": 0.56, "effective_density_of_conduction_states_at_300_K_per_cm3": 1e+19, "conduction_bottom_at": "Γ", "distance_to_the_next_conduction_band_eV": 0.3, "hole_mass_mₑ": 9.6, "hole_masses_by_direction_mₑ": {"along c": 4.0, "along b": 18, "along a": "over 50"}, "hole_density_of_states_mass_mₑ": 14, "effective_density_of_valence_states_at_300_K_per_cm3": 1.3e+21, "valence_top_at": "near k = (0.19, 0.28, 0.07)", "distance_to_the_next_valence_band_eV": 0.0}, "ground_state": {"method": "r²SCAN", "program": "dft", "energy_above_hull_meV_per_atom": 0, "magnetic_order": "none"}, "notes_on_the_results": {"notes": ["The valence band comes within 0.02 eV of its top at a point near k = (0, 0.33, 0) too.", "Holes, whose edge lies at a point near k = (0.19, 0.28, 0.07): 4.05 mₑ along c, 18.1 along b and 110 along a, with a harmonic mean of 9.62. Their band comes within 0.02 eV of that edge at a point near k = (0, 0.33, 0). Their density-of-states mass, with all bands and valleys, is 13.9 mₑ. At the edge's own wavevector, the next band lies 0.05 eV lower. Among the states within 0.1 eV of the edge, that vertical distance falls to zero."]}, "run_times": {"this_property": ["r²SCAN single point with band energies, 7 runs (72 atoms, 12 k-points): from 14 s (bands at 1 k-point) to 3.3 min (bands at 320 k-points) on 16 vCPUs, summing to 15 min.", "BoltzTraP2, band interpolation and Boltzmann transport (72 atoms, 18 bands, 495 irreducible k-points): 10 s on 4 vCPUs (Intel Xeon).", "Together these used 4.1 vCPU-hours."]}}